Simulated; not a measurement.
{"step": "CHCHCHCHCCH* → CHCCHCHCCH* + H*", "face": "W(110)", "about": "Part of a network of reactions for the thermal atomic layer deposition of W on itself. The slab was cut from the crystal at rev-vdW-DF2's lattice (a = 3.172 Å), and is 6.7 Å thick, with its lowest 50% of atoms held. In rev-vdW-DF2's tests of this slab with Cl, CO and an adatom, a finer k-mesh than the energies' moved an energy of adsorption by up to 0.04 eV (2.1%), a wider cell (where the site was the same) by 0.010 eV (0.5%), and more held layers by 0.02 eV (0.8%), where the percentages are of those energies' mean size.", "method": "Plane-wave PAW DFT in our DFT code. rev-vdW-DF2 made the structures and vibrations, from starts that learned potentials proposed, and r²SCAN+rVV10, optB88-vdW and RPBE are single points on those structures. optB88-vdW is close kin to rev-vdW-DF2, so their agreement shows little, and RPBE has no dispersion, so it binds large fragments too weakly. A star marks what is adsorbed. Each fragment is alone in its cell on a clean face, where a film that grows is crowded and rough. Energies are electronic, with no zero-point energy unless they say so. The slab is W64, with its lowest 32 atoms held, in a cell of 1.14 nm² by 25 Å, with a dipole correction. Its k-mesh is 3×3 for structures and 3×3 for energies, which are extrapolated from a Gaussian smearing of 0.2 eV. Each energy had a search for lower electronic states. rev-vdW-DF2's also tested for a magnet, and the other methods have spin only where it found one. Wavenumbers are with the slab held still, so by the reduced mass the stretch of a bond to one of its atoms is too low, by up to about half where that atom is much the lighter. Reactants and products are each at their lowest found, and apart, from runs that aren't among those timed here. Atoms count as bonded within 1.22 times the sum of their covalent radii plus 0.1 Å, and hollows of different stacking aren't told apart.", "search": "The learned potential PET-MAD began 18 scans and 40 guesses with the bonds half made, and refined the lowest, which it also tried at 24 other places. Another learned potential climbed from 32 copies of the lowest tops. DFT tried 1 of the lowest paths, and a lower one may exist. Moves between sites and conformers are taken to be faster than the step. One calculator jumped between all these structures, which is the likely cause of any warning on its trajectory's energy.", "known_errors": ["Against 15 barriers of small molecules on Ru, Rh, Ir and NiAl, derived from measurements (three are those of functionals that match molecular beams, one of them RPBE), the mean absolute error was 0.41 eV (46% of the mean size) in rev-vdW-DF2, 0.50 (55%) in r²SCAN+rVV10, 0.35 (39%) in optB88-vdW and 0.16 (18%) in RPBE. On average rev-vdW-DF2 put the 7 from the gas 0.56 eV (77%) too low, the 5 splittings on the surface 0.29 eV (31%) too low and the 3 recombinations 0.28 eV (22%) too high. In rev-vdW-DF2, 29 differences between them of over 0.2 eV (0.87 on average) were 58% off, and 86% had the right sign. So rev-vdW-DF2 missed our pass mark (0.2 eV and 25%, with differences under 50% off and 85% right in sign). RPBE met it. Trends between faces are barely tested. No measured case had a halogen, a precursor or a large ligand, or was on Mo or a silicide.", "A random 162 steps were searched again on PET-MAD alone, about three times as hard and from another seed. In rev-vdW-DF2 its top was over 0.1 eV lower (about 14% of a typical barrier) in 24, and that much higher in 11. Only 10 of the lower ones were converged saddles that lead to the products, and those were at most 0.5 eV lower.", "As a test of the program alone, VASP made r²SCAN+rVV10 single points on the same structures for 1099 steps of smaller fragments without spin. Its barriers differed from our DFT code's by a mean 0.004 eV (0.6% of their mean size), and by at most 0.03."], "outcome": "The top is a saddle that was converged on DFT's forces, with a negative curvature along its mode. DFT relaxations from its two sides gave the structures before and after it. Those could stop at 0.05 eV/Å, so either may be a shelf and no true minimum.", "top_above_the_reactants_eV": {"rev-vdW-DF2": 0.47, "r²SCAN+rVV10": 0.48, "optB88-vdW": 0.5, "RPBE": 0.54, "range": "0.07 eV, 14% of their mean size (0.03 eV without RPBE)"}, "reaction_energy_eV": {"rev-vdW-DF2": -1.1, "r²SCAN+rVV10": -1.24, "optB88-vdW": -1.13, "RPBE": -1.23, "range": "0.14 eV, 12% of their mean size (0.14 eV without RPBE)", "signs": "agree"}, "rates": {"about": "By transition-state theory, at kT/h over the highest in free energy of the top and the two sides, with no tunnelling, diffusion or count of equivalent paths. Where two fragments meet, a constant is per site, and is to be multiplied by both coverages. The adsorbate's atoms vibrate harmonically on a rigid slab, with imaginary modes and those under 50 cm⁻¹ raised to that, which understates the entropy of what is loosely bound.", "°C": [200, 300, 400], "forward": {"rev-vdW-DF2_zero_point_change_to_the_top_eV": -0.1, "rev-vdW-DF2_prefactor_over_the_top_at_300_°C_per_s": "9.4e+12", "log10_rate_constant_per_s": {"rev-vdW-DF2": [8.9, 9.7, 10.2], "r²SCAN+rVV10": [8.9, 9.7, 10.2], "optB88-vdW": [8.7, 9.5, 10.0], "RPBE": [8.2, 9.1, 9.8], "range": [0.7, 0.6, 0.4], "range_without_RPBE": [0.2, 0.2, 0.2]}}, "backward": {"rev-vdW-DF2_zero_point_change_to_the_top_eV": -0.02, "rev-vdW-DF2_prefactor_over_the_top_at_300_°C_per_s": "7.1e+12", "log10_rate_constant_per_s": {"rev-vdW-DF2": [-3.7, -0.8, 1.3], "r²SCAN+rVV10": [-5.2, -2.0, 0.2], "optB88-vdW": [-4.4, -1.3, 0.8], "RPBE": [-5.8, -2.5, -0.2], "range": [2.1, 1.7, 1.5], "range_without_RPBE": [1.5, 1.2, 1.1]}}}, "in_rev-vdW-DF2": {"apart": {"CHCHCHCHCCH*": "C to 3 W (×3); C to 1 W (×2); C to 2 W; H to 1 W", "CHCCHCHCCH*": "C to 3 W (×4)", "H*": "H to 3 W"}, "along_the_path": {"before": {"eV_against_the_top_on_the_structures_mesh": -0.06, "parting_C8–H9_Å": 1.2, "bonded": "C to 3 W (×3); C to 1 W (×2); C to 2 W; H to 1 W"}, "top": {"eV_against_the_top_on_the_structures_mesh": 0.0, "parting_C8–H9_Å": 1.46, "bonded": "C to 3 W (×4); C to 1 W (×2); H to 1 W"}, "after": {"eV_against_the_top_on_the_structures_mesh": -1.03, "parting_C8–H9_Å": 3.13, "bonded": "C to 3 W (×4); C to 1 W (×2); H to 3 W"}}, "at_the_top": {"bonds_to_the_slab_Å": {"C1–W(s)": [2.23, 2.25, 2.26], "C3–W(s)": [2.13, 2.24, 2.38], "C4–W(s)": [2.45], "C6–W(s)": [2.4], "C8–W(s)": [2.12, 2.3, 2.63], "H9–W(s)": [1.81], "C10–W(s)": [2.19, 2.21, 2.41]}, "own_bonds_Å": {"C1–C3": 1.47, "C3–C4": 1.44, "C4–C6": 1.41, "C6–C8": 1.43, "C8–C10": 1.46}, "bader_charge_e": -2.48, "bader_charges_e": {"C1": -0.69, "C3": -0.62, "C4": -0.09, "C6": -0.09, "C8": -0.46, "C10": -0.68}, "work_function_eV": {"clean": 5.02, "with_it": 4.26}, "d_band_centre_of_the_bonded_atoms_when_clean_eV": 0.0, "largest_move_of_a_slab_atom_Å": 0.2, "wavenumbers_cm-1": "664i 190 228 271 321 343 363 405 444 478 500 520 578 663 706 732 747 791 839 874 954 1013 1056 1118 1222 1266 1386 1410 1708 2933 2954 3047 3088", "structure_Å": "C1 0.00 0.00 1.47; H2 0.04 -0.50 2.45; C3 -0.06 1.47 1.50; C4 0.47 2.42 2.43; H5 1.33 2.15 3.06; C6 -0.05 3.73 2.51; H7 0.42 4.48 3.14; C8 -1.16 4.09 1.68; H9 -2.02 2.92 1.78; C10 -1.92 5.33 1.57; H11 -2.37 5.71 2.51; W(s) -1.52 0.90 0.06; W(s) -0.49 -1.67 0.05; W(s) 1.44 0.81 -0.03; W(s) 0.44 3.39 0.18; W(s) -2.47 3.49 0.11; W(s) -0.52 6.06 0.05; W(s) -3.31 6.10 0.03"}}, "run_times": ["a search for a fragment's poses with the learned potential PET-MAD (75 atoms): 304 s on 16 vCPUs (AMD EPYC).", "a search for a step's saddles with the learned potential PET-MAD (75 atoms): 372 s on 16 vCPUs (AMD EPYC).", "rev-vdW-DF2 search for a saddle and its ends in our DFT code, with the learned potential PET-MAD choosing the steps (75 atoms): 859 s on 16 vCPUs (Intel Xeon).", "rev-vdW-DF2 relaxation of a slab in our DFT code (64 atoms): 78 s on 16 vCPUs (Intel Xeon).", "rev-vdW-DF2 single point on a slab in our DFT code, with a search for lower electronic states, 3 runs (64 to 75 atoms): 122 to 540 s each on 16 vCPUs (AMD EPYC, Intel Xeon).", "r²SCAN+rVV10 single point on a slab in our DFT code, with a search for lower electronic states, 2 runs (64 to 75 atoms): 151 to 223 s each on 16 vCPUs (AMD EPYC).", "optB88-vdW single point on a slab in our DFT code, with a search for lower electronic states, 2 runs (64 to 75 atoms): 45 to 225 s each on 16 vCPUs (AMD EPYC, Intel Xeon).", "RPBE single point on a slab in our DFT code, with a search for lower electronic states, 2 runs (64 to 75 atoms): 29 to 74 s each on 16 vCPUs (AMD EPYC, Intel Xeon).", "searches for saddles and their ends with a learned potential, and not DFT (75 atoms): 21 s on one shared H100.", "rev-vdW-DF2 force constants of an adsorbate by finite differences in our DFT code, 2 runs (75 atoms): 1,297 to 2,817 s each on 16 vCPUs (Intel Xeon)."]}